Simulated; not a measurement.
{"formula": "Cs4Sb2O5", "space_group": "Cm", "property": "spontaneous polarisation and its reversal", "method": {"name": "r²SCAN+rVV10, by the Berry phase along a path from a relaxed non-polar structure, at 0 K", "program": "The DFT code, with our own scripts for that structure, the path, the branch and the barrier", "known_error": "In our tests on 22 ferroelectric phases, the polarisation at 0 K was typically 28% from the one measured at finite temperature and usually too high, by half or more in all five with barriers under 5 meV per atom. At worst it was 6.6 times the measured one in SrBi₂Ta₂O₉ and 3.5 times in Sn₂P₂S₆, or 1.9 and 2.3 times other published values, which we took up only after seeing those misses. No measurement tests the barrier or the field."}, "notes": ["The polarisation is the change from the reference, a non-polar structure halfway to the reversed crystal, on the one branch that the Berry phase follows over 5 points of a path from there to the crystal, which are interpolated and not relaxed. It is the charge that this route carries, and one that moves other atoms, or turns whole molecules, can give another size or the opposite sign.", "The components add as vectors along the cell's oblique axes, and so aren't projections.", "The reference was relaxed with its symmetry held, and is given with its own axes, origin and order of sites.", "The reference is the top of the path. Another route could be easier.", "The ideal field comes from the path's steepest slope of the energy against the polarisation, with the whole crystal turning over at once. Real crystals switch at far lower fields, by moving the walls between domains, if they don't break down first.", "The values leave out spin–orbit coupling.", "The remaining notes are on the crystal's structure and ground state.", "A real form can lie above another if it is made at high pressure or temperature. DFT can also misrank two forms, as r²SCAN puts rutile above anatase, and hcp Co above bcc.", "The gap in r²SCAN+rVV10 is typically 20 to 30% too narrow, by our tests."], "caution": "The crystal's structure or ground state is in some doubt; see the notes after the results.", "structure": {"cell": {"a": 10.508, "b": 6.895, "c": 8.115, "beta": 99.52}, "sites": [["Cs", "2a", 0, 0, 0], ["Cs", "2a", 0.0089, 0, 0.5127], ["Cs", "2a", 0.3316, 0, 0.3497], ["Cs", "2a", 0.6623, 0, 0.6506], ["Sb", "2a", 0.3585, 0, 0.8399], ["Sb", "2a", 0.6562, 0, 0.1825], ["O", "2a", 0.5419, 0, 0.9602], ["O", "4b", 0.0861, 0.2854, 0.287], ["O", "4b", 0.378, 0.2131, 0.6957]], "relaxed_in": "r²SCAN+rVV10", "starting_structure": "a calculated one from the Materials Project"}, "values": {"spontaneous_polarisation_μC_per_cm2": 4.3, "switching_barrier_upper_bound_meV_per_atom": 3.7, "polar_well_depth_upper_bound_meV_per_atom": 3.7, "ideal_switching_field_upper_bound_MV_per_cm": 8.0, "its_components_along_the_axes_μC_per_cm2": {"a": 3.1, "c": 3.6}, "quanta_between_branches_μC_per_cm2": {"a": 58.1, "c": 44.8}, "shifts_along_the_polarisation_Å": {"Cs1": 0.12, "Cs2": 0.25, "Cs3": 0.11, "Cs4": 0.1, "Sb1": 0.27, "Sb2": 0.2, "O1": 0.15, "O2": -0.12, "O3": 0.04}, "reference_band_gap_eV": 2.65, "reference_energy_above_the_crystal_meV_per_atom": 3.7, "reference_structure": {"space_group": "C2/m", "cell": {"a": 10.555, "b": 6.874, "c": 8.042, "beta": 97.77}, "sites": [["Cs", "2a", 0, 0, 0], ["Cs", "2c", 0, 0, 0.5], ["Cs", "4i", 0.3394, 0, 0.343], ["Sb", "4i", 0.3439, 0, 0.8301], ["O", "2b", 0, 0.5, 0], ["O", "8j", 0.1122, 0.2851, 0.3012]]}}, "ground_state": {"method": "r²SCAN+rVV10", "program": "dft", "energy_above_hull_meV_per_atom": 11, "magnetic_order": "none"}, "notes_on_the_results": {"notes": ["The shifts of the crystal's sites run from the reference to the crystal, and are measured from the mean of the O atoms. The largest shift in any direction is 0.57 Å, of O.", "The path has a gap at every point that was calculated.", "The remaining notes are on the crystal's structure and ground state.", "The crystal lies 11 meV per atom above another structure of this formula, one built by analogy with a form of Rb₄Sb₂O₅, in space group Pnma."]}, "run_times": {"this_property": ["r²SCAN+rVV10 relaxation (11 atoms, 36 k-points, 6 steps): 6 s on 16 vCPUs (AMD EPYC).", "r²SCAN+rVV10 single point (11 atoms, 144 k-points): 7 s on 16 vCPUs (AMD EPYC).", "r²SCAN+rVV10 single point with band energies (11 atoms, 36 k-points, bands at 77 k-points): 10 s on 16 vCPUs (AMD EPYC).", "r²SCAN+rVV10 single point with band energies (11 atoms, 36 k-points, bands at 5 k-points): 15 s on 4 vCPUs (AMD EPYC).", "r²SCAN+rVV10 single point with Berry-phase polarisation, 5 runs (11 atoms, 48 k-points): 35 to 80 s each on 4 vCPUs (AMD EPYC), summing to 4.4 min.", "Together these used 25 vCPU-minutes."]}}